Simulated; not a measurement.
{"formula": "SmAuSn", "space_group": "P6_3mc", "property": "surface energy and work function", "of": {"face": "(1 0 -1 0)", "termination": "AuSn, with 2 Sm at 1.36 Å beneath it as cut"}, "method": {"name": "r²SCAN on a slab", "program": "our DFT code", "known_error": "In our r²SCAN tests, work functions were 0.2 eV too low on average and up to 0.7 (37 faces of 16 crystals), and five elements' mean surface energies within 21% of measurement; compounds' are untested."}, "notes": ["The surface stress is rough: in our test on one face of a metal, it went from 0.8 to 1.9 N/m with the mesh and the thickness.", "The slab is bare and stoichiometric. A learned potential (PET-OMat) chose its cut and starting positions, from which r²SCAN relaxed it. A reconstruction may have been missed, and no other thickness was tried.", "The values leave out spin–orbit coupling.", "The remaining notes are on the crystal's structure and ground state.", "A real form can lie above another if it is made at high pressure or temperature. DFT can also misrank two forms, as r²SCAN puts rutile above anatase, and hcp Co above bcc.", "Sm is calculated as trivalent, with its 4f electrons held in the core, so their moment and levels are left out. Its PAW file is pslibrary's, regenerated with an added f projector that was set by agreement with VASP.", "The ground state's values with spin–orbit coupling are our DFT code's without it, plus the changes that VASP finds in r²SCAN, since our DFT code can't add it with our PAW files that hold 4f electrons in the core."], "values": {"surface_energy_J_per_m2": 1.36, "work_function_eV": 4.48, "tensile_surface_stress_averaged_over_directions_N_per_m": 0.9, "outer_atoms_move_out_from_slab_middle_A": {"Au": -0.2, "Sn": 0.1}}, "structure": {"cell": {"a": 4.712, "c": 7.588}, "sites": [["Sm", "2a", 0, 0, 0], ["Au", "2b", "1/3", "2/3", 0.1769], ["Sn", "2b", "1/3", "2/3", 0.775]], "relaxed_in": "r²SCAN", "starting_structure": "a calculated one from the Materials Project", "slab": {"atoms": 24, "thickness_A": 16.3, "surface_cell": {"a": 4.71, "b": 7.59, "gamma": 90.0}}}, "ground_state": {"method": "r²SCAN", "program": "our DFT code", "energy_above_hull_meV_per_atom": 34, "magnetic_order_without_4f_moments": "none"}, "notes_on_the_results": {"notes": ["The cut breaks 11.2 Au–Sn (2.82 Å), 11.2 Sm–Au (3.03 to 3.66 Å) and 11.2 Sm–Sn (3.21 to 3.43 Å) bonds per nm², for the two new faces together.", "Another cut of this face gives 1.35 J/m².", "The remaining notes are on the crystal's structure and ground state.", "The crystal lies 34 meV per atom above another structure of this formula, one from the Materials Project in space group F-43m."]}, "run_times": {"this_property": ["The learned potential PET-OMat, first guess at the structure, which DFT may not use (6 atoms): 10 s on 4 vCPUs (AMD EPYC).", "The learned potential PET-OMat, screening and relaxations of candidate slabs, 3 runs (at most 112 atoms): from 34 s (1 face) to 2.6 min (12 faces) on 16 vCPUs (Intel Xeon), summing to 3.9 min.", "Our DFT code, r²SCAN relaxation in a fixed cell, 6 runs (cell with vacuum): from 27 s (12 atoms, 64 k-points, 4 steps) to 9.6 min (60 atoms, 16 k-points, 7 steps) on 16 vCPUs, summing to 16 min.", "Our DFT code, r²SCAN single point, 7 runs: from 31 s (12 atoms, 720 k-points) to 3.5 min (60 atoms, 30 k-points, cell with vacuum) on 16 vCPUs, summing to 12 min.", "Our DFT code, r²SCAN single point, 4 runs: from 29 s (6 atoms, 1,296 k-points) to 3.5 min (6 atoms, 1,536 k-points) on 4 vCPUs (Intel Xeon), summing to 8.1 min.", "Together these used 9.1 vCPU-hours.", "These runs were for 6 cuts of its faces together."]}}